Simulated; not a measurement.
{"molecule": "RuI(CO)", "what": "How carbonyliodoruthenium ionises, takes up an electron and breaks into ions, in the gas", "formula": "CIORu", "ligands": {"CO": "carbonyl"}, "about": "Each species is calculated as one molecule in vacuum, in its lowest form found. Molecules are chosen to fill series, and some have never been made.", "series": ["The ions of MI(CO), in the gas", "The ions of Ru(CO)X, in the gas", "The ions of RuIₙ(CO), in the gas", "The ions of RuI(CO)ₙ, in the gas", "Ions by the loss of I from MI(CO), in the gas", "Ions by the loss of X from Ru(CO)X, in the gas", "Ions by the loss of I from RuI(CO)ₙ, in the gas", "Ions by the loss of CO from MI(CO), in the gas", "Ions by the loss of CO from Ru(CO)X, in the gas", "Ions by the loss of CO from RuIₙ(CO), in the gas", "Ions by the loss of CO from RuI(CO)ₙ, in the gas"], "method": {"program": "PySCF 2.15.1, with density fitting. Our own code converges most of its orbitals, by direct minimisation, moves the atoms, and does some of its sums in a faster order.", "structures": "Relaxed in ωB97X-D3(BJ) and def2-TZVP (def2-SVP on C and H past 12 atoms), with core potentials beyond Kr, and with diffuse s and p functions for an anion. Differences of its forces gave the harmonic vibrations. Hirshfeld's charges and spins rest on spherical, spin-restricted Hartree–Fock atoms in their ground configurations, with fractional fillings.", "search": "A neutral's shapes, conformers and spins were searched with the learned potential OrbMol-v2, and then with DFT. Each ion was relaxed in its likely spins, first in def2-SVP, from the neutral's structure, from forms that the potential proposed and, with up to 8 atoms, from stretched and bent ones. It's the lowest form that any start reached, even if its bonds changed. Other isomers weren't searched for, and may lie lower.", "energies": "Differences of single points on those structures, with all electrons and scalar relativity (X2C), in x2c-TZVPPall with diffuse s, p and d functions (on H, x2c-TZVPall with a diffuse s). Each electronic state is the lowest found in ωB97X-D3(BJ), and the other methods start from it. Open shells are unrestricted, and so is a singlet where that was found to lower it. The main method is ωB97M-V, whose VV10 term is added after convergence, and B2GP-PLYP is a double hybrid. Each species has the spin that is lowest in ωB97M-V, unless all three other functionals put another lower. PBE0, and r²SCAN more so, tend to spread a hole or an extra electron too widely, which makes such ions too stable. An anion counts only if it holds its electron, in ωB97M-V and at its own structure, since the energy of one that doesn't depends on the basis.", "CCSD(T)": "On BHandHLYP's determinant of the same state, in x2c-QZVPPall with diffuse s to f functions (on H, x2c-TZVPPall with diffuse s and p). The empty orbitals are cut to the natural ones with fillings over about 10⁻⁴, and MP2 adds the rest. The valence is correlated, with the outer core of groups 1 to 12 and the filled d shell of groups 13 and 14. It isn't extrapolated to a complete basis.", "shared_terms": "Every method's value includes the same spin–orbit shift, from two-component X2C with Boettger's screening, in a split-valence basis, with 30% exact and 70% non-collinear Slater exchange, whose spin part is scaled where a transition metal's spin would otherwise change. In tests that scaling itself lowered a state by up to 0.14 eV (2% of an ionisation energy), and which states had it isn't recorded. The shift can also miss much of a degenerate level's lowering, which matters most in small radicals of heavy metals. Adiabatic values and thresholds are for 0 K, with the same unscaled zero-point energies. Vertical ones have none. An affinity is positive where the anion lies below the neutral.", "neutrals_whose_search_was_refined_in_PBE0-D3(BJ)_in_dft": ["RuI", "CO"]}, "checks_against_measurements": ["On 24 measured vertical ionisation energies of transition metals' compounds (d⁰ and d¹⁰ halides and oxides, metallocenes and two carbonyls), ωB97M-V is off by a mean of 0.22 eV (2.3%), which passes the limit of 5% that was set beforehand, as do its trends. It had no case like this one, so this counts as unchecked.", "On 23 measured adiabatic ionisation energies of transition metals' compounds (small oxides, carbonyls, Cp compounds and three monofluorides), ωB97M-V is off by a mean of 0.22 eV (2.9%), which passes the limit of 5% that was set beforehand, as do its trends. It had no case like this one, so this counts as unchecked.", "On 36 measured adiabatic electron affinities of transition metals' compounds (mostly oxides and carbonyls, with only two halides), ωB97M-V is off by a mean of 0.20 eV (9.8%), which passes the limit of 12% that was set beforehand, as do its trends. It had no case like this one, so this counts as unchecked.", "On 14 measured vertical detachment energies (two thirds of them of metal halides' closed-shell anions), ωB97M-V is off by a mean of 0.13 eV (2.7%), but that is too few to judge. It gave no value for 1 more. Its mean signed error is -2.0%, and its largest is 0.22 eV. Its differences between related molecules are 17% off, and 5 of the 5 that are clearly not zero have the right sign. The other methods' mean errors are PBE0-D3(BJ) 11.1% on 14, r²SCAN-D4 15.0% on 14, B2GP-PLYP-D3(BJ) 5.4% on 14, CCSD(T) 1.2% on 14.", "On 16 measured thresholds of dissociative ionisation (of halomethanes, three hydrides and three carbonyls), ωB97M-V is off by a mean of 0.25 eV (2.1%), which passes the limit of 3% that was set beforehand, as do its trends. It had no case like this one, so this counts as unchecked.", "Vertical affinities and the other thresholds have no check of their own."], "check_of_the_search": "120 of these molecules, of up to 25 atoms, were drawn at random and calculated again from other starts, with twice the search. Of 63 main-group ones, 59 kept their ionisation energies and adiabatic affinity within 0.05 eV (about 0.5% of an ionisation energy), and in 1 a value changed by over 0.2 eV or only one search found the ion. Of 57 with a transition metal, 54 kept their ionisation energies and adiabatic affinity within 0.05 eV (about 0.5% of an ionisation energy), and in none a value changed by over 0.2 eV or only one search found the ion.", "check_in_a_second_code": "Psi4 1.11 repeated ωB97M-V's single points for 56 small molecules drawn at random, from its own first guess and with no search for the electronic state. Of 99 adiabatic ionisation energies and affinities, 88 agree within 0.02 eV (about 0.2% of an ionisation energy, or 1% of an affinity), and 9 differ by over 0.1 eV. In 8 of those Psi4's total energies are the higher, as they would be if it stopped in a higher state. The median difference is 0.3 meV. ", "doubts": ["ωB97X-D3(BJ)'s bonds from iodine to heavy atoms are often 1 to 2% shorter than PBE0-D3(BJ)'s, and probably too short and stiff. We estimate that this lowers every method's vertical affinity and detachment energy by about 0.05 eV for each iodine, and by up to 0.3 eV (10 to 17%) in SnI4.", "Some of these results are doubtful; see the notes after them."], "ionisation": {"vertical_ionisation_energy": {"eV": {"ωB97M-V": 8.48, "PBE0-D3(BJ)": 8.49, "r²SCAN-D4": 8.47, "B2GP-PLYP-D3(BJ)": 8.52, "CCSD(T)": 8.54}, "agreement": "They agree on its sign, and span 0.07 eV (1% of ωB97M-V's).", "of_which_eV": {"spin–orbit": -0.24}}, "adiabatic_ionisation_energy": {"eV": {"ωB97M-V": 8.1, "PBE0-D3(BJ)": 8.1, "r²SCAN-D4": 8.0, "B2GP-PLYP-D3(BJ)": 8.08, "CCSD(T)": 8.11}, "agreement": "They agree on its sign, and span 0.11 eV (1% of ωB97M-V's).", "of_which_eV": {"zero-point": 0.02, "spin–orbit": -0.05}}, "the_ion's_relaxation_from_the_neutral's_structure_in_ωB97M-V_eV": -0.59, "the_orbital_that_is_emptied_in_ωB97M-V": {"percent_on": {"I 5p": 80, "Ru 4d": 14}, "rms_radius_Å": 2.0, "without_that_electron_it_is_a": "quintet"}}, "attachment": {"vertical_electron_affinity": {"eV": {"ωB97M-V": 2.39, "PBE0-D3(BJ)": 2.36, "r²SCAN-D4": 2.45, "B2GP-PLYP-D3(BJ)": 2.57, "CCSD(T)": 2.41}, "agreement": "They agree on its sign, and span 0.21 eV (9% of ωB97M-V's).", "of_which_eV": {"spin–orbit": -0.01}}, "adiabatic_electron_affinity": {"eV": {"ωB97M-V": 2.58, "PBE0-D3(BJ)": 2.6, "r²SCAN-D4": 2.72, "B2GP-PLYP-D3(BJ)": 2.83, "CCSD(T)": 2.66}, "agreement": "They agree on its sign, and span 0.25 eV (10% of ωB97M-V's).", "of_which_eV": {"zero-point": 0.0, "spin–orbit": 0.01}}, "anion's_vertical_detachment_energy": {"eV": {"ωB97M-V": 2.81, "PBE0-D3(BJ)": 2.76, "r²SCAN-D4": 2.85, "B2GP-PLYP-D3(BJ)": 2.97, "CCSD(T)": 2.8}, "agreement": "They agree on its sign, and span 0.21 eV (7% of ωB97M-V's).", "of_which_eV": {"spin–orbit": 0.01}}, "the_ion's_relaxation_from_the_neutral's_structure_in_ωB97M-V_eV": -0.17, "the_extra_electron's_orbital_in_the_relaxed_anion_in_ωB97M-V": {"percent_on": {"Ru 4d": 100}, "rms_radius_Å": 1.1, "without_that_electron_it_is_a": "quartet"}}, "breaking": {"a_threshold_is": "The least energy that an electron has to bring, for two parts at rest in their lowest forms. An ion can appear later than that, since no barrier or rate of breaking is calculated, and attachment happens only at the molecule's resonances, which aren't calculated either. A negative threshold means that the step gives out energy. To break a bond into neutrals or an ion pair, an electron usually has to excite the molecule first, which can take several eV more than the energy given. Only the breaks that are listed were calculated, and another, such as one within a ligand or the loss of H2 or HX, may need less.", "breaks": [{"parts": [{"species": "Ru(CO)", "name": "carbonylruthenium", "spins": {"Ru(CO)": "triplet", "Ru(CO)⁺": "quartet", "Ru(CO)⁻": "doublet"}, "in_ωB97M-V_eV": {"adiabatic ionisation energy": 7.4, "adiabatic electron affinity": 0.92}}, {"species": "I", "name": "iodine atom", "spins": {"I": "doublet", "I⁺": "triplet", "I⁻": "singlet"}, "in_ωB97M-V_eV": {"adiabatic ionisation energy": 10.32, "adiabatic electron affinity": 2.92}}], "thresholds": [{"bond dissociation energy at 0 K": "RuI(CO) → Ru(CO) + I", "eV": {"ωB97M-V": 2.38, "PBE0-D3(BJ)": 2.51, "r²SCAN-D4": 2.48, "B2GP-PLYP-D3(BJ)": 2.39, "CCSD(T)": 2.5}, "agreement": "They agree on its sign, and span 0.13 eV (5% of ωB97M-V's).", "of_which_eV": {"zero-point": -0.01, "spin–orbit": -0.3}}, {"dissociative ionisation": "e⁻ + RuI(CO) → Ru(CO)⁺ + I + 2 e⁻", "eV": {"ωB97M-V": 9.78, "PBE0-D3(BJ)": 10.1, "r²SCAN-D4": 10.27, "B2GP-PLYP-D3(BJ)": 10.08, "CCSD(T)": 10.04}, "agreement": "They agree on its sign, and span 0.49 eV (5% of ωB97M-V's).", "of_which_eV": {"zero-point": -0.02, "spin–orbit": -0.28}, "dissociation_energy_of_RuI(CO)⁺_into_these_in_ωB97M-V_eV": 1.67}, {"dissociative ionisation": "e⁻ + RuI(CO) → Ru(CO) + I⁺ + 2 e⁻", "eV": {"ωB97M-V": 12.71, "PBE0-D3(BJ)": 12.88, "r²SCAN-D4": 12.86, "B2GP-PLYP-D3(BJ)": 12.66, "CCSD(T)": 12.76}, "agreement": "They agree on its sign, and span 0.22 eV (2% of ωB97M-V's).", "of_which_eV": {"zero-point": -0.01, "spin–orbit": -0.51}, "dissociation_energy_of_RuI(CO)⁺_into_these_in_ωB97M-V_eV": 4.6}, {"dissociative attachment": "e⁻ + RuI(CO) → Ru(CO)⁻ + I", "eV": {"ωB97M-V": 1.47, "PBE0-D3(BJ)": 1.48, "r²SCAN-D4": 1.28, "B2GP-PLYP-D3(BJ)": 1.32, "CCSD(T)": 1.17}, "agreement": "They agree on its sign, and span 0.31 eV (21% of ωB97M-V's).", "of_which_eV": {"zero-point": -0.02, "spin–orbit": -0.31}, "dissociation_energy_of_RuI(CO)⁻_into_these_in_ωB97M-V_eV": 4.05}, {"dissociative attachment": "e⁻ + RuI(CO) → Ru(CO) + I⁻", "eV": {"ωB97M-V": -0.54, "PBE0-D3(BJ)": -0.45, "r²SCAN-D4": -0.53, "B2GP-PLYP-D3(BJ)": -0.52, "CCSD(T)": -0.43}, "agreement": "They agree on its sign, and span 0.11 eV (20% of ωB97M-V's).", "of_which_eV": {"zero-point": -0.01, "spin–orbit": 0.01}, "dissociation_energy_of_RuI(CO)⁻_into_these_in_ωB97M-V_eV": 2.04}, {"ion pair": "e⁻ + RuI(CO) → Ru(CO)⁺ + I⁻ + e⁻", "eV": {"ωB97M-V": 6.85, "PBE0-D3(BJ)": 7.13, "r²SCAN-D4": 7.27, "B2GP-PLYP-D3(BJ)": 7.16, "CCSD(T)": 7.1}, "agreement": "They agree on its sign, and span 0.42 eV (6% of ωB97M-V's).", "of_which_eV": {"zero-point": -0.02, "spin–orbit": 0.02}}]}, {"parts": [{"species": "RuI", "name": "ruthenium monoiodide", "spins": {"RuI": "quartet", "RuI⁺": "quintet", "RuI⁻": "quintet"}, "in_ωB97M-V_eV": {"adiabatic ionisation energy": 7.99, "adiabatic electron affinity": 1.45}}, {"species": "CO", "name": "carbon monoxide", "spins": {"CO": "singlet", "CO⁺": "doublet"}, "in_ωB97M-V_eV": {"adiabatic ionisation energy": 14.21}, "notes": ["No form of CO⁻ was found that holds its electron and lies less than 1 eV above CO, in ωB97X-D3(BJ) and without zero-point energy."]}], "thresholds": [{"bond dissociation energy at 0 K": "RuI(CO) → RuI + CO", "eV": {"ωB97M-V": 1.57, "PBE0-D3(BJ)": 2.05, "r²SCAN-D4": 2.24, "B2GP-PLYP-D3(BJ)": 1.95, "CCSD(T)": 1.87}, "agreement": "They agree on its sign, and span 0.67 eV (43% of ωB97M-V's).", "of_which_eV": {"zero-point": -0.07, "spin–orbit": -0.03}}, {"dissociative ionisation": "e⁻ + RuI(CO) → RuI⁺ + CO + 2 e⁻", "eV": {"ωB97M-V": 9.56, "PBE0-D3(BJ)": 9.79, "r²SCAN-D4": 9.91, "B2GP-PLYP-D3(BJ)": 9.73, "CCSD(T)": 9.64}, "agreement": "They agree on its sign, and span 0.35 eV (4% of ωB97M-V's).", "of_which_eV": {"zero-point": -0.07, "spin–orbit": -0.03}, "dissociation_energy_of_RuI(CO)⁺_into_these_in_ωB97M-V_eV": 1.45}, {"dissociative ionisation": "e⁻ + RuI(CO) → RuI + CO⁺ + 2 e⁻", "eV": {"ωB97M-V": 15.78, "PBE0-D3(BJ)": 16.03, "r²SCAN-D4": 16.08, "B2GP-PLYP-D3(BJ)": 15.97, "CCSD(T)": 15.87}, "agreement": "They agree on its sign, and span 0.30 eV (2% of ωB97M-V's).", "of_which_eV": {"zero-point": -0.07, "spin–orbit": -0.03}, "dissociation_energy_of_RuI(CO)⁺_into_these_in_ωB97M-V_eV": 7.68}, {"dissociative attachment": "e⁻ + RuI(CO) → RuI⁻ + CO", "eV": {"ωB97M-V": 0.11, "PBE0-D3(BJ)": 0.5, "r²SCAN-D4": 0.59, "B2GP-PLYP-D3(BJ)": 0.39, "CCSD(T)": 0.19}, "agreement": "They agree on its sign, and span 0.48 eV (436% of ωB97M-V's).", "of_which_eV": {"zero-point": -0.07, "spin–orbit": -0.02}, "dissociation_energy_of_RuI(CO)⁻_into_these_in_ωB97M-V_eV": 2.7}, {"ion pair": "e⁻ + RuI(CO) → RuI⁻ + CO⁺ + e⁻", "eV": {"ωB97M-V": 14.33, "PBE0-D3(BJ)": 14.47, "r²SCAN-D4": 14.42, "B2GP-PLYP-D3(BJ)": 14.42, "CCSD(T)": 14.19}, "agreement": "They agree on its sign, and span 0.28 eV (2% of ωB97M-V's).", "of_which_eV": {"zero-point": -0.07, "spin–orbit": -0.02}}]}], "notes": ["In ωB97M-V the lowest dissociative ionisation here is e⁻ + RuI(CO) → RuI⁺ + CO + 2 e⁻, at 9.56 eV. It's the lowest in the other methods too.", "In ωB97M-V the lowest dissociative attachment here is e⁻ + RuI(CO) → Ru(CO) + I⁻, at -0.54 eV. It's the lowest in the other methods too."]}, "structures": [{"species": "RuI(CO)", "spin": "quartet", "⟨S²⟩_in_ωB97M-V": 3.77, "spins_relaxed": ["doublet", "quartet"], "electronic_energies_of_other_low_spins_over_this_one_eV": {"doublet": {"ωB97M-V": 0.04, "PBE0-D3(BJ)": 0.08, "r²SCAN-D4": 0.01, "B2GP-PLYP-D3(BJ)": -0.02}}, "starts_relaxed": {"by the learned potential": 38, "by DFT": 10}, "in_ωB97X-D3(BJ)": {"parts": [{"part": "Ru", "count": 1, "Hirshfeld_charge_e": 0.43, "Hirshfeld_spin": 2.97}, {"part": "I", "count": 1, "distances_Å": {"Ru–I": 2.599}, "Hirshfeld_charge_e": -0.35, "Hirshfeld_spin": 0.04}, {"part": "CO", "count": 1, "distances_Å": {"Ru–C": 1.917}, "Hirshfeld_charge_e": -0.08, "Hirshfeld_spin": 0.0}], "angles_degrees": {"C–Ru–I": [173]}, "zero_point_energy_eV": 0.222, "harmonic_wavenumbers_cm⁻¹": "14 216 376 379 453 2147", "atoms_Å": "Ru 0.000 0.000 0.000; I 2.409 -0.413 0.885; C -1.801 0.056 -0.655; O -2.871 0.058 -1.043"}}, {"species": "RuI(CO)⁺", "spin": "triplet", "⟨S²⟩_in_ωB97M-V": 2.02, "spins_relaxed": ["singlet", "triplet", "quintet"], "electronic_energies_of_other_low_spins_over_this_one_eV": {"singlet": {"ωB97M-V": 0.27, "PBE0-D3(BJ)": 0.25, "r²SCAN-D4": 0.18, "B2GP-PLYP-D3(BJ)": 0.25, "note": "This is a mixture of spins (⟨S²⟩ is 1.01 in ωB97M-V), so the pure singlet's gap may differ much. It's probably about twice as large."}, "quintet": {"ωB97M-V": 0.37, "PBE0-D3(BJ)": 0.44, "r²SCAN-D4": 0.52, "B2GP-PLYP-D3(BJ)": 0.46}}, "starts_relaxed": {"by the learned potential": 46, "by DFT": 15}, "in_ωB97X-D3(BJ)": {"parts": [{"part": "Ru", "count": 1, "Hirshfeld_charge_e": 0.69, "Hirshfeld_spin": 1.74}, {"part": "I", "count": 1, "distances_Å": {"Ru–I": 2.44}, "Hirshfeld_charge_e": 0.18, "Hirshfeld_spin": 0.28}, {"part": "CO", "count": 1, "distances_Å": {"Ru–C": 1.857}, "Hirshfeld_charge_e": 0.12, "Hirshfeld_spin": -0.02}], "angles_degrees": {"C–Ru–I": [91]}, "zero_point_energy_eV": 0.245, "harmonic_wavenumbers_cm⁻¹": "92 285 395 448 488 2239", "atoms_Å": "Ru 0.000 0.000 0.000; I 2.416 -0.005 0.340; C 0.218 0.492 -1.778; O 0.389 0.789 -2.850"}}, {"species": "RuI(CO)⁻", "spin": "triplet", "⟨S²⟩_in_ωB97M-V": 2.02, "spins_relaxed": ["singlet", "triplet", "quintet"], "electronic_energies_of_other_low_spins_over_this_one_eV": {"singlet": {"ωB97M-V": 0.31, "PBE0-D3(BJ)": 0.35, "r²SCAN-D4": 0.37, "B2GP-PLYP-D3(BJ)": 0.32, "note": "This is a mixture of spins (⟨S²⟩ is 1.00 in ωB97M-V), so the pure singlet's gap may differ much. It's probably about twice as large."}}, "starts_relaxed": {"by the learned potential": 42, "by DFT": 13}, "in_ωB97X-D3(BJ)": {"parts": [{"part": "Ru", "count": 1, "Hirshfeld_charge_e": -0.03, "Hirshfeld_spin": 1.98}, {"part": "I", "count": 1, "distances_Å": {"Ru–I": 2.695}, "Hirshfeld_charge_e": -0.55, "Hirshfeld_spin": 0.03}, {"part": "CO", "count": 1, "distances_Å": {"Ru–C": 1.808}, "Hirshfeld_charge_e": -0.42, "Hirshfeld_spin": 0.0}], "angles_degrees": {"C–Ru–I": [180]}, "zero_point_energy_eV": 0.224, "harmonic_wavenumbers_cm⁻¹": "51 52 172 424 426 562 1926", "atoms_Å": "Ru 0.000 0.000 0.000; I 2.511 -0.370 0.906; C -1.684 0.247 -0.610; O -2.778 0.406 -1.009"}}], "notes_on_the_results": {"doubts": ["The spin–orbit shift, which is only rough for a transition metal's ions, is 0.51 eV for e⁻ + RuI(CO) → Ru(CO) + I⁺ + 2 e⁻ (and over 0.3 eV for 1 more threshold).", "The methods disagree on the spin of RuI(CO): the doublet is lower in B2GP-PLYP-D3(BJ), by up to 0.02 eV. The relaxed RuI(CO) is taken as the quartet in every method.", "In the reference determinant of CCSD(T), Ru(CO)⁻ is a mixture of spins (⟨S²⟩ is 1.14, against 0.75 for a pure doublet), which makes CCSD(T) and B2GP-PLYP-D3(BJ) less sure."]}, "run_times": ["search over shapes, conformers and spins, with the learned potential OrbMol-v2, 2 runs (3 to 4 atoms): 12 to 21 s each on 4 vCPUs (AMD EPYC).", "ωB97X-D3(BJ) relaxations of a neutral species, with its vibrations, and its single points in four functionals and with spin–orbit coupling, and its ions at that structure, its Hartree–Fock orbitals and its dipole in small fields, in PySCF, 5 runs (1 to 4 atoms): 21 to 1,315 s each on 4 vCPUs (AMD EPYC, Intel Xeon).", "CCSD(T) in a quadruple-zeta basis, in PySCF, 6 runs (4 atoms): 335 to 515 s each on 16 vCPUs (AMD EPYC, Intel Xeon).", "search over the ions' shapes, conformers and spins, with the learned potential OrbMol-v2, 2 runs (3 to 4 atoms): 22 to 33 s each on 4 vCPUs (AMD EPYC).", "ωB97X-D3(BJ) relaxations of a cation, with its vibrations, and its single points in four functionals and with spin–orbit coupling, in PySCF, 5 runs (1 to 4 atoms): 26 to 1,329 s each on 4 vCPUs (AMD EPYC, Intel Xeon).", "ωB97X-D3(BJ) relaxations of an anion, with its vibrations, and its single points in four functionals and with spin–orbit coupling, in PySCF, 4 runs (1 to 4 atoms): 39 to 979 s each on 4 vCPUs (AMD EPYC, Intel Xeon).", "CCSD(T) in a quadruple-zeta basis, in PySCF, 6 runs (2 to 3 atoms): 108 to 372 s each on 8 vCPUs (AMD EPYC, Intel Xeon).", "CCSD(T) in a quadruple-zeta basis, in PySCF, 5 runs (1 to 2 atoms): 7 to 45 s each on 4 vCPUs (AMD EPYC).", "ωB97X-D3(BJ) relaxations of an anion, in PySCF (2 atoms): 14 s on 4 vCPUs (AMD EPYC)."]}